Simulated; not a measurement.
{"formula": "Ag3Au", "space_group": "Pmmm", "property": "optical response and colour of a metal", "method": {"name": "r²SCAN", "program": "dft", "known_error": "In our tests on 21 metals, its reflectance near 633 nm missed the measured one by 4 percentage points in the median, but by 19 to 28 in copper, TiN and AuAl₂, and in an earlier test by 38 in VN."}, "notes": ["The spectrum is that of independent particles, without local fields or spin–orbit coupling. The free electrons' damping isn't calculated, but taken as 0.1 eV. The transitions between bands are smeared by 0.1 eV, and their lifetimes, which would smooth peaks and dips, are left out.", "A reflectance is a flat surface's at normal incidence, and the colour is that of its mirror reflection in daylight. They and ε are means over polarisations. The film is free-standing and has that mean ε, and the sunlight is AM1.5G. The sphere is far smaller than the wavelength, and a value for a range is a mean over photon energy. The dip is the lowest clear local minimum from 390 to 750 nm, and its place is only rough.", "r²SCAN puts the filled d bands of Ag and Au too high, so any transitions from them begin too low, in a true metal by some tenths of an eV.", "The lowest plasmon is taken as the first energy at which ε₁ rises through zero with an ε₂ under 2, or under 5 if that zero is sharp."], "values": {"unscreened_plasma_energy_of_free_electrons_eV": 8.47, "least_unscreened_plasma_energy_over_polarisations_eV": 8.1, "polarisation_of_plasmon_and_onset": "along a", "lowest_plasmon_eV": null, "interband_onset_eV": null, "reflectance_percent": {"450 nm": 67, "550 nm": 92, "633 nm": 94, "650 nm": 94}, "permittivity_at_633_nm": {"ε1": -17, "ε2": 2.2}, "dip_in_reflectance": {"wavelength_nm": 410, "reflectance_percent": 29}, "interband_ε2": {"0.5 eV": 55, "0.75 eV": 24, "1 eV": 9.9, "1.25 eV": 4.9, "1.5 eV": 2.8, "2 eV": 1.2, "3 eV": 3.5, "5 eV": 4.3}, "plasmonic_quality_−ε1/ε2_at_633_nm": 7.5, "colour_CIELAB": {"L*": 97, "a*": -8, "b*": 20, "C*": 21}, "sunlight_absorbed_by_an_opaque_piece_percent": 12, "daylight_through_a_10_nm_film_percent": 60, "width_of_hyperbolic_range_eV": 0.0, "absorption_of_a_small_sphere_in_water_um2_per_um3": {"400 to 700 nm": 45, "700 to 1350 nm": 0.72}, "mean_interband_ε2_from_800_to_2500_nm": 17}, "structure": {"cell": {"a": 2.886, "b": 4.145, "c": 5.791}, "sites": [["Ag", "1a", 0, 0, 0], ["Ag", "2t", 0.5, 0.5, 0.2487], ["Au", "1c", 0, 0, 0.5]], "relaxed_in": "r²SCAN", "starting_structure": "a calculated one from the Alexandria database"}, "ground_state": {"method": "r²SCAN", "program": "dft", "energy_above_hull_meV_per_atom": 9, "magnetic_order": "none"}, "notes_on_the_results": {"notes": ["The free electrons' plasma energy is 8.47 eV (9.1 along a, 8.1 along b and 8.2 along c). The plasmon is given for light polarised along a, where the crystal conducts best. That polarisation's ε₁ first rises through zero at 6.83 eV, but with an ε₂ of 2.5 that is too damped to count as a plasmon. With such a loss a zero counts only if its width is under a fifth of its energy, and this one's width is more than that energy. That polarisation has no plasmon up to 24 eV. By axis, the lowest plasmons are: none under 8 eV (a zero at 6.83 eV is too damped) along a, none under 8 eV (a zero at 6.47 eV is too damped) along b and 3.00 eV along c.", "Up to 8 eV, the mean ε₂ of the transitions between bands has a local peak of 5.6 at 3.4 eV. For light polarised along a, the ε₂ of the transitions between bands is already over 1 at 0.3 eV, the lowest energy that is looked at, so no onset is given. But it falls under 1 higher up. Counting only energies below 5 eV, it stays there longest from 1.31 eV, and that stretch ends at 2.73 eV.", "At 633 nm, depending on the polarisation, it reflects 96% along a, 93% along b and 94% along c, a contrast of 3 points.", "Between 0.5 and 5 eV, a small sphere of it in water absorbs with its most prominent peak at 2.72 eV, where its cross-section for each volume is 191 μm² per μm³ and ε is −4.0 + 1.1i for the polarisation that absorbs most. The sphere's plasmon needs ε₁ near −3.5 and a small ε₂.", "From 3.01 eV to 3.35 eV, ε₁ is negative for one polarisation and positive for another, and that is the widest of several such stretches. But to count as hyperbolic it has to be larger in size than ε₂ in both, and no such range is 0.05 eV wide. Within that stretch it comes nearest at 3.16 eV, where ε is −1.5 + 5.6i along a, −0.87 + 5.0i along b and 0.81 + 4.5i along c.", "The remaining notes are on the crystal's structure and ground state.", "The crystal's relaxation began in space group P2/m with 4 atoms in the primitive cell, and ended within 0.03 Å of the higher symmetry of space group Pmmm.", "The crystal lies 9 meV per atom above another structure of this formula, one from the Materials Project in space group Pm-3m."]}, "run_times": {"this_property": ["r²SCAN single point with independent-particle optics (4 atoms, 864 k-points, 432-point k-mesh for the optics, 62 bands, k·p interpolation between the k-points): 60 s on 4 vCPUs (Intel Xeon)."]}}